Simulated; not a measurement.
{"formula": "AgGa5Se4S4", "space_group": "P-42m", "property": "piezoelectric response", "method": {"name": "r²SCAN, from the Berry phases and stresses of strained cells, the Born charges and the vibrations at Γ, at 0 K", "program": "dft", "known_error": "In our tests of r²SCAN on three crystals like wurtzite, d₃₃ was 2 to 20% from the measured one, and a soft crystal's coefficients, or those whose electrons' and atoms' parts largely cancel, can be much further off."}, "notes": ["The coefficients are the independent ones of one domain, in Voigt's notation, with x along a and y in the plane of a and b. e is for a held strain, and d for a free crystal. Both change sign in the inverted crystal.", "The remaining notes are on the crystal's structure and ground state.", "r²SCAN puts Cu's and Ag's filled d levels too high, so such a compound's gap is typically 0.6 to 1.1 eV too narrow, and can close."], "caution": "Some of these results are doubtful; see the notes after them.", "structure": {"cell": {"a": 5.365, "c": 11.431}, "sites": [["Ag", "1a", 0, 0, 0], ["Ga", "1b", 0.5, 0.5, 0.5], ["Ga", "4m", 0, 0.5, 0.2694], ["Se", "4n", 0.2672, 0.2672, 0.146], ["S", "4n", 0.243, 0.243, 0.606]], "relaxed_in": "r²SCAN", "starting_structure": "a calculated one, made by putting other elements into a structure from the Materials Project or the Crystallography Open Database and relaxing it with the learned potential PET-OMat"}, "values": {"largest_longitudinal_e_C_per_m2": 0.11, "largest_longitudinal_d_pC_per_N": 2.2, "largest_shear_d_pC_per_N": 4.3, "size_of_hydrostatic_d_pC_per_N": 0.0, "largest_longitudinal_g_mV_m_per_N": 25.8, "largest_thickness_coupling_k2_percent": 0.2, "largest_shear_thickness_coupling_k2_percent": 0.4, "largest_clamped_film_e31f_C_per_m2": 0.13, "largest_harvesting_figure_GPa": 0.2, "e_C_per_m2": {"e14": 0.08, "e36": 0.13}, "d_pC_per_N": {"d14": 4.3, "d36": 2.9}, "elastic_constants_GPa": {"C11": 68.0, "C12": 43.2, "C13": 27.4, "C33": 52.0, "C44": 18.7, "C66": 43.4}}, "ground_state": {"method": "r²SCAN", "program": "dft", "energy_above_hull_meV_per_atom": 13, "magnetic_order": "none"}, "notes_on_the_results": {"notes": ["The longitudinal e is largest in size along (x, y, z) = (0.58, 0.58, 0.58), at +0.11 C/m². Of that, −0.64 comes from the electrons with the atoms held, and +0.75 from the atoms' shifts.", "A plate's most nearly longitudinal thickness vibration has a coupling k² of up to 0.2%, with the plate's normal along (x, y, z) = (0.51, 0.51, 0.69). Along it, the static permittivity with the cell held is 9.4, and the stiffness against stretching is 71 GPa. A shear thickness vibration's k² is up to 0.4%, with the normal along (x, y, z) = (0.62, 0.00, 0.79). Its motion is along (x, y, z) = (0.00, 1.00, 0.00), with an e of 0.10 C/m² in size and a stiffness at zero field of 28.0 GPa. The static permittivity along that normal is 9.2.", "In a film that its substrate holds in the plane, the transverse coefficient e₃₁,f, which is the charge on its faces for a stretch in the plane, is up to 0.13 C/m² in size, with the film's normal along c. With that normal, e₃₁,f is −0.13 C/m² for a stretch along (x, y, z) = (0.71, −0.71, 0.00), against +0.13 for one across that. Of the −0.13, +0.49 comes from the electrons with the atoms held, and −0.62 from the atoms' shifts. The harvesting figure e₃₁,f²/ε is up to 0.20 GPa, with the normal along c, where the film's relative permittivity is 8.7.", "In size, the largest longitudinal d is 2.2 pC/N, along (x, y, z) = (0.58, 0.58, 0.58). The largest voltage coefficient g of a plate with electrodes on its faces, which is d over the free crystal's permittivity, both along its normal, is 25.8 mV m/N, along (x, y, z) = (0.57, 0.57, 0.59). The largest shear coefficient of any cut is 4.3 pC/N in size, with the field along a, and the shear in the plane normal to the field. The crystal isn't polar, so an equal pressure on all sides gives no polarisation.", "The electrons' and the atoms' parts largely cancel, so e and the figures that follow from it are rough."]}, "run_times": {"this_property": ["r²SCAN DFPT Γ-point phonons, permittivity and Born charges with their ground state (14 atoms, 64 k-points, further k-points of its own for the field's response): 54 s on 16 vCPUs (AMD EPYC).", "r²SCAN single point with Berry-phase polarisation, 5 runs (14 atoms, 108 k-points): 23 to 57 s each on 4 vCPUs, summing to 3.0 min.", "Together these used 26 vCPU-minutes."]}}